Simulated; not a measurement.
{"formula": "Mo2Fe3Ge", "space_group": "R-3m", "property": "orbital make-up of the electronic states", "method": {"name": "r²SCAN, with Löwdin's projections of the states", "program": "our DFT code", "known_error": "In our tests on 61 crystals, our DFT code and VASP agreed within 0.05 eV on a centre and 1 point on a share nine times in ten, but another choice of orbitals often changes a share by 10 to 60% of itself, and typically moves a centre by 0.1 eV, or by 0.3 for an early metal's d and 0.7 for a metal's p."}, "notes": ["Our DFT code projects the states on free atoms' orbitals, made orthogonal by Löwdin's method, and our own script averages over energy, so counts and shares are approximate.", "A shell's centre is the mean energy of the middle 80% of its filled states, over all its element's atoms, and its marks are the means around their 10% and 90% points. Its count includes its share of the bonds, so a formally empty shell has one too.", "Energies are from the Fermi level, and states are counted down to −12 eV, or −17 for Mo 4d, Ge 4s and Ge 4p. A shell may have gaps between its marks, so its centre is a mean and needn't be a level. Weight in a distant band can pull a mark far out, and the centre too.", "Densities of states are of both spins, and are converged to about 5%, except beside narrow peaks and in dips. Those at the Fermi level are averaged over about 0.1 eV, so beside a steep edge they take in its tail.", "The rest of the states lies in shells that aren't named, such as most elements' outer s, or in no orbital, as between the atoms. Most metals' empty p shells aren't projected on, so their neighbours' counts and shares take in part of that weight.", "The remaining notes are on the crystal's structure and ground state.", "r²SCAN puts the magnetic metals Cr, Fe and Co too low in energy beside many of their compounds, so one that has been made can seem unstable, most of all where that element is among its competing phases.", "r²SCAN can give a metal moments that are too large, or that the real one lacks, and can choose the wrong order."], "values": {"filled_shells": {"Mo 4d": {"electrons_per_atom": 5.4, "centre_eV": -2.51, "lower_mark_eV": -5.2, "upper_mark_eV": -0.8}, "Fe 3d": {"electrons_per_atom": 6.7, "centre_eV": -2.89, "lower_mark_eV": -4.9, "upper_mark_eV": -1.0}, "Ge 4s": {"electrons_per_atom": 1.3, "centre_eV": -10.33, "lower_mark_eV": -11.3, "upper_mark_eV": -4.3}, "Ge 4p": {"electrons_per_atom": 3.1, "centre_eV": -4.73, "lower_mark_eV": -6.7, "upper_mark_eV": -1.8}}, "states_at_the_fermi_level_per_eV_per_atom": 0.51, "mean_states_per_eV_per_atom_in_ranges_from_the_fermi_level": {"−1.5 to 0 eV": 0.91, "−0.3 to 0 eV": 0.37, "0 to 0.3 eV": 0.59, "0 to 1.5 eV": 0.86}, "shares_at_the_fermi_level_percent": {"Fe 3d": 45, "Mo 4d": 44, "Ge 4p": 5, "the rest": 6}, "states_at_the_fermi_level_per_eV_per_atom_of_its_element": {"Mo 4d": 0.68, "Fe 3d": 0.46, "Ge 4s": 0.008, "Ge 4p": 0.17}}, "structure": {"cell": {"a": 4.767, "c": 12.064}, "sites": [["Mo", "6c", 0, 0, 0.3751], ["Fe", "9d", 0.5, 0, 0.5], ["Ge", "3a", 0, 0, 0]], "relaxed_in": "r²SCAN", "starting_structure": "a calculated one from the Alexandria database"}, "ground_state": {"method": "r²SCAN", "program": "our DFT code", "energy_above_hull_meV_per_atom": 57, "magnetic_order": "ferromagnetic"}, "notes_on_the_results": {"notes": ["Within 1.5 eV of the Fermi level the density of states, per eV and atom and averaged over about 0.1 eV, is highest (1.61) at −1.30 eV. Within 1.5 eV of the Fermi level it is lowest (0.33) at −0.20 eV."]}, "run_times": {"this_property": ["Our DFT code, r²SCAN single point with density of states (6 atoms, 9×9×9 k-mesh, 17×17×17 k-mesh for the density of states, spin-polarised): 25 s on 16 vCPUs (AMD EPYC)."]}}